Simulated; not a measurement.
{"formula": "SnGeO4", "space_group": "I4_1md", "property": "phonon spectrum", "method": {"name": "harmonic phonons by finite displacements in r²SCAN", "program": "The DFT code for the forces and phonopy 4.13 for the interpolation, with our own scripts for the force constants and sums", "known_error": "In our tests of r²SCAN on insulators without moments, the highest optical frequency at Γ, without any longitudinal shift, was typically 1.3% from the measured one (91 crystals) and the entropy at 298 K 1.2% (62), with nine in ten within about 6 and 4%, but one soft polar mode was 30% too low."}, "notes": ["The force constants are from frozen waves at 4 distinct wavevectors, on a superlattice that is at least 11 Å across.", "The LO–TO splitting is from Born charges and ε∞ found by perturbation theory with r²SCAN.", "The sums over the modes are given whether or not the crystal survives to each temperature, and leave out anharmonicity and thermal expansion.", "An instability between the calculated wavevectors could be missed, as could a weak one to a uniform strain.", "The Debye temperature is that of a Debye spectrum with the same mean frequency, and can lie far from the usual one, which rests on the sound waves.", "The dispersion's lines are in the reciprocal axes of the conventional cell, and run from Γ up to the wave that doubles the primitive cell. A point with * is interpolated, which is least sure for the lowest branches, and can make a real mode imaginary. At ζ = 0 the longitudinal modes have their shift for that direction.", "Wavevectors q are in the reciprocal axes of the conventional cell.", "The values leave out spin–orbit coupling.", "The remaining notes are on the crystal's structure and ground state.", "The gap of an oxide of Zn, Cd, In or tetravalent Sn in r²SCAN is often half the real one."], "values": {"has_imaginary_modes": false, "highest_frequency_cm-1": 831, "optical_frequencies_at_gamma_cm-1": [131, 131, 135, 173, 193, 193, 256, 256, 272, 286, 286, 286, 313, 313, 366, 371, 416, 466, 467, 467, 532, 532, 539, 567, 594, 619, 619, 658, 661, 661, 718, 783, 831], "frequencies_at_zone_boundary_cm-1": {"q = (0, 0, 1)": [90, 90, 142, 142, 167, 167, 174, 174, 266, 266, 268, 268, 300, 300, 330, 330, 347, 347, 355, 355, 481, 481, 536, 536, 542, 542, 608, 608, 646, 646, 664, 664, 705, 705, 815, 815], "q = (1/2, 0, 1/2)": [96, 123, 141, 145, 172, 190, 214, 217, 233, 242, 265, 265, 288, 291, 302, 310, 318, 332, 348, 372, 429, 502, 534, 540, 552, 563, 596, 597, 606, 658, 661, 682, 709, 739, 799, 826], "q = (1/2, 1/2, 0)": [127, 127, 145, 145, 157, 157, 185, 185, 214, 214, 270, 270, 298, 298, 301, 301, 374, 374, 384, 384, 448, 448, 496, 496, 553, 553, 601, 601, 641, 641, 668, 668, 720, 720, 825, 825]}, "dispersion_cm-1": {"(ζ, 0, 0)": {"ζ = 0": [0, 0, 0, 131, 132, 135, 173, 193, 206, 256, 272, 286, 286, 286, 312, 313, 366, 371, 407, 416, 466, 467, 472, 532, 539, 550, 567, 594, 619, 620, 659, 661, 718, 783, 784, 831], "ζ = 1/2*": [61, 96, 146, 148, 152, 165, 174, 194, 203, 239, 259, 277, 296, 299, 304, 321, 360, 376, 381, 382, 450, 476, 493, 522, 539, 564, 580, 613, 627, 643, 664, 667, 703, 738, 812, 829], "ζ = 1": [90, 90, 142, 142, 167, 167, 174, 174, 266, 266, 268, 268, 300, 300, 330, 330, 347, 347, 355, 355, 481, 481, 536, 536, 542, 542, 608, 608, 646, 646, 664, 664, 705, 705, 815, 815]}, "(ζ, ζ, 0)": {"ζ = 0": [0, 0, 0, 131, 132, 135, 173, 193, 206, 256, 272, 286, 286, 286, 312, 313, 366, 371, 407, 416, 466, 467, 472, 532, 539, 550, 567, 594, 619, 620, 659, 661, 718, 783, 784, 831], "ζ = 1/4*": [71, 98, 111, 142, 143, 162, 163, 180, 191, 259, 268, 282, 290, 293, 301, 306, 374, 377, 397, 397, 443, 460, 498, 511, 515, 579, 588, 609, 618, 636, 650, 669, 710, 753, 811, 830], "ζ = 1/2": [127, 127, 145, 145, 157, 157, 185, 185, 214, 214, 270, 270, 298, 298, 301, 301, 374, 374, 384, 384, 448, 448, 496, 496, 553, 553, 601, 601, 641, 641, 668, 668, 720, 720, 825, 825]}, "(0, 0, ζ)": {"ζ = 0": [0, 0, 0, 131, 131, 135, 173, 193, 193, 256, 256, 272, 286, 286, 286, 313, 313, 368, 371, 416, 467, 467, 519, 532, 532, 567, 594, 619, 619, 658, 661, 661, 718, 734, 785, 831], "ζ = 1/2*": [94, 94, 124, 124, 191, 211, 211, 220, 242, 252, 252, 274, 274, 277, 284, 295, 314, 329, 329, 394, 497, 497, 527, 549, 549, 558, 599, 599, 621, 655, 657, 657, 720, 721, 798, 828], "ζ = 1": [90, 90, 142, 142, 167, 167, 174, 174, 266, 266, 268, 268, 300, 300, 330, 330, 347, 347, 355, 355, 481, 481, 536, 536, 542, 542, 608, 608, 646, 646, 664, 664, 705, 705, 815, 815]}}, "density_of_states": {"bin_width_cm-1": 50, "percent_of_modes": [0, 2, 9, 9, 7, 12, 9, 6, 2, 4, 8, 7, 7, 6, 5, 1, 5]}, "mean_frequency_cm-1": 411, "mean_frequency_by_element_cm-1": {"Sn": 223, "Ge": 262, "O": 496}, "debye_temperature_of_the_mean_frequency_K": 789, "widest_gap_cm-1": 13, "branch_groups": [{"branches": 20, "range_cm-1": [0, 416], "kinetic_energy_percent": {"O": 45, "Sn": 28, "Ge": 27}}, {"branches": 16, "range_cm-1": [429, 831], "kinetic_energy_percent": {"O": 94}}], "zero_point_energy_meV_per_atom": 76.5, "vibrational_free_energy_meV_per_atom": {"50 K": 76, "100 K": 76, "200 K": 69, "298 K": 56, "600 K": -19, "1000 K": -172}, "vibrational_entropy_J_per_K_mol_atoms": {"50 K": 0.6, "100 K": 3.1, "200 K": 9.8, "298 K": 16.1, "600 K": 30.4, "1000 K": 42.4}, "isochoric_heat_capacity_J_per_K_mol_atoms": {"50 K": 1.7, "100 K": 6.1, "200 K": 13.4, "298 K": 17.8, "600 K": 22.6, "1000 K": 24.1}, "isochoric_specific_heat_at_298_K_J_per_g_K": 0.418, "mean_on_site_force_constant_N_per_m": {"Sn": 473, "Ge": 368, "O": 267}, "rms_displacement_along_one_axis_at_298_K_Å": {"Sn": 0.054, "Ge": 0.057, "O": 0.07}, "rms_displacement_along_one_axis_at_0_K_Å": {"Sn": 0.029, "Ge": 0.034, "O": 0.052}, "rms_displacement_by_axis_at_298_K_Å": {"Sn": {"c": 0.046, "perpendicular to c": 0.057}, "Ge": {"c": 0.047, "perpendicular to c": 0.062}, "O": {"c": 0.059, "perpendicular to c": 0.074}}}, "structure": {"cell": {"a": 6.506, "c": 6.074}, "sites": [["Sn", "4a", 0, 0, 0], ["Ge", "4a", 0, 0, 0.497], ["O", "8b", 0, 0.1902, 0.2671], ["O", "8b", 0, 0.1944, 0.7327]], "relaxed_in": "r²SCAN", "starting_structure": "a calculated one from the Alexandria database"}, "ground_state": {"method": "r²SCAN", "program": "dft", "energy_above_hull_meV_per_atom": 50, "magnetic_order": "none"}, "notes_on_the_results": {"notes": ["The optical frequencies at Γ are without the shift of the longitudinal modes, which takes none above the highest.", "The zone's boundary is listed only where a wave doubles the cell. The softest mode there has 69% of its kinetic energy on Sn and 21% on Ge, and moves the atoms mostly perpendicular to c. Sn moves furthest."]}, "run_times": {"this_property": ["r²SCAN single point (12 atoms, 6×6×6 k-mesh): 14 s on 4 vCPUs (AMD EPYC).", "r²SCAN single point, 49 runs: from 8 s (12 atoms, 6×6×6 k-mesh) to 26 s (24 atoms, 108 k-points) on 16 vCPUs (AMD EPYC), summing to 13 min.", "r²SCAN DFPT permittivity and Born charges with their ground state (12 atoms, 5×5×5 k-mesh, further k-points of its own for the field's response): 17 s on 16 vCPUs (AMD EPYC).", "phonopy, phonon spectrum and thermal properties from given force constants (12 atoms): 15 s on 4 vCPUs (Intel Xeon).", "phonopy, phonon density of states from given force constants (12 atoms): 7 s on 4 vCPUs (Intel Xeon).", "phonopy, phonon dispersion from given force constants (12 atoms): 1 s on 4 vCPUs (Intel Xeon).", "Together these used 3.6 vCPU-hours."]}}